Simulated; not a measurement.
{"material": "amorphous Ta₀.₇Dy₀.₃O₂.₂ on 4H-SiC", "family": "amorphous insulators on GaN and silicon carbide", "design": {"channel": "4H-SiC", "host": "Ta", "guest": "Dy", "share": 0.3, "nitrogen": 0}, "what": "one periodic stack of amorphous Ta₀.₇Dy₀.₃O₂.₂ and 4H-SiC(0001), with two interfaces", "formula": "Dy9Ta21C120H24O78Si120", "method": "Quenched from the melt with the learned potential PET-MAD, and partly relaxed in r²SCAN (our DFT code) with the channel's inner planes held. The barriers use this stack's line-up, HSE06 edges for the channel, and dielectric-dependent PBE0 edges for the vibrating glass. The channel is two mirrored halves, whose backs are capped with hydrogen and face each other across a gap.", "check_against_measurements": {"summary": "Barriers for holes were compared with 18 photoemission values from three groups, mostly of simple oxides on GaN. A change of insulator within one group's values was 0.63 eV off, against 1.03 eV for predicting no change, but among the metal oxides alone it was hardly better than predicting no change. Barriers for electrons failed the same check (1.6 eV off, no better than no change), and oxynitrides, the interface's own dipole and the other properties are unchecked.", "properties": {"barrier for holes": {"bar": "missed, with an error in a change of 0.63 eV, where 0.5 was allowed and predicting no change gives 1.03", "least_change_taken_as_resolved": "0.65 eV"}}, "failed": {"barrier for electrons": "an error in a change of 1.63 eV, against a bar of 0.50 and 1.60 for predicting no change"}}, "known_limit": "Against 12 measured cases on GaN and SiC, ten of this method's conduction edges were within about 0.8 eV, as often high as low. MgO's was about 3 eV too low, and that of an oxide of Al and Ti 1.5 eV too high. So a change in the barrier for electrons between insulators was no better than predicting none. Where our DFT code holds a lanthanide's 4f shell in the core, it uses pslibrary's PAW files with an added f projector. That projector was set by agreement with VASP, so a repeat in VASP isn't wholly independent.", "caveats": ["The learned potential treated Dy as Y. DFT has Dy with its 4f shell in the core, so the edges leave out any 4f levels.", "By our own rule, a cell is partly crystallised if its cations' strongest Bragg peak is over half a perfect crystal's. Glassy ones have 0.15 to 0.4 of it, and some lie between.", "The hybrid's gaps of these glasses can miss those of real films by about 2 eV either way. Silica's is 9.9 eV against a measured 8.9 (Afanas'ev and Stesmans, 2000), and MgO's barriers on GaN are 2.3 eV for holes and 0.1 for electrons, against a measured 1.2 and 2.8 (Supardan and colleagues, 2019)."], "quench_ps": 13.8, "partly_crystallised": false, "strongest_bragg_peak_of_the_cations": 0.296, "barriers_ev": {"electrons": 0.871, "holes": 1.829}, "r2scan_gap_at_one_k_point_ev": 2.075, "largest_force_left_ev_angstrom": 0.1, "structure_from_learned_potential": {"lattice_angstrom": [[9.228, 5.328, 0.0], [-9.228, 5.328, 0.0], [0.0, 0.0, 46.168]], "sites_fractional": [["Si", 0.9988, 0.4995, 0.5934], ["Si", 0.1665, 0.8371, 0.5937], ["Si", 0.9968, 0.0001, 0.5928], ["Si", 0.1669, 0.3349, 0.5928], ["Si", 0.3309, 0.6654, 0.5933], ["Si", 0.3318, 0.1662, 0.593], ["Si", 0.4965, 0.4958, 0.5929], ["Si", 0.6645, 0.8334, 0.5924], ["Si", 0.5012, 0.0026, 0.5931], ["Si", 0.6626, 0.33, 0.5932], ["Si", 0.8279, 0.6679, 0.595], ["Si", 0.8319, 0.1676, 0.593], ["C", 0.1646, 0.6682, 0.5803], ["C", 0.3333, 0.001, 0.5798], ["C", 0.1645, 0.1661, 0.5801], ["C", 0.3325, 0.5003, 0.5794], ["C", 0.4977, 0.8332, 0.5801], ["C", 0.4979, 0.3309, 0.5794], ["C", 0.663, 0.6651, 0.58], ["C", 0.8321, 0.0011, 0.5796], ["C", 0.6669, 0.1672, 0.579], ["C", 0.8309, 0.5011, 0.5817], ["C", 0.997, 0.8326, 0.5805], ["C", 0.9991, 0.3333, 0.5798], ["Si", 0.1662, 0.6671, 0.5392], ["Si", 0.3334, 0.0003, 0.5389], ["Si", 0.1662, 0.1665, 0.5389], ["Si", 0.3333, 0.5002, 0.5388], ["Si", 0.4994, 0.8331, 0.539], ["Si", 0.4996, 0.3326, 0.5388], ["Si", 0.666, 0.6661, 0.5391], ["Si", 0.8333, 0.0004, 0.5388], ["Si", 0.6667, 0.1667, 0.5387], ["Si", 0.8329, 0.5006, 0.5396], ["Si", 0.9993, 0.8328, 0.5392], ["Si", 0.9998, 0.3333, 0.5389], ["C", 0.1667, 0.5, 0.5255], ["C", 0.3333, 0.8333, 0.5255], ["C", 0.1667, 1.0, 0.5255], ["C", 0.3333, 0.3333, 0.5255], ["C", 0.5, 0.6667, 0.5255], ["C", 0.5, 0.1667, 0.5255], ["C", 0.6667, 0.5, 0.5255], ["C", 0.8333, 0.8333, 0.5255], ["C", 0.6667, 1.0, 0.5255], ["C", 0.8333, 0.3333, 0.5255], ["C", 0.0, 0.6667, 0.5255], ["C", 0.0, 0.1667, 0.5255], ["Si", 0.1667, 0.5, 0.4845], ["Si", 0.3333, 0.8333, 0.4845], ["Si", 0.1667, 1.0, 0.4845], ["Si", 0.3333, 0.3333, 0.4845], ["Si", 0.5, 0.6667, 0.4845], ["Si", 0.5, 0.1667, 0.4845], ["Si", 0.6667, 0.5, 0.4845], ["Si", 0.8333, 0.8333, 0.4845], ["Si", 0.6667, 1.0, 0.4845], ["Si", 0.8333, 0.3333, 0.4845], ["Si", 0.0, 0.6667, 0.4845], ["Si", 0.0, 0.1667, 0.4845], ["C", 0.1667, 0.6667, 0.4708], ["C", 0.3333, 0.0, 0.4708], ["C", 0.1667, 0.1667, 0.4708], ["C", 0.3333, 0.5, 0.4708], ["C", 0.5, 0.8333, 0.4708], ["C", 0.5, 0.3333, 0.4708], ["C", 0.6667, 0.6667, 0.4708], ["C", 0.8333, 0.0, 0.4708], ["C", 0.6667, 0.1667, 0.4708], ["C", 0.8333, 0.5, 0.4708], ["C", 0.0, 0.8333, 0.4708], ["C", 0.0, 0.3333, 0.4708], ["Si", 0.1667, 0.6667, 0.43], ["Si", 0.3333, 0.0, 0.43], ["Si", 0.1667, 0.1667, 0.43], ["Si", 0.3333, 0.5, 0.43], ["Si", 0.5, 0.8333, 0.43], ["Si", 0.5, 0.3333, 0.43], ["Si", 0.6667, 0.6667, 0.43], ["Si", 0.8333, 0.0, 0.43], ["Si", 0.6667, 0.1667, 0.43], ["Si", 0.8333, 0.5, 0.43], ["Si", 0.0, 0.8333, 0.43], ["Si", 0.0, 0.3333, 0.43], ["C", 1.0, 0.5, 0.4165], ["C", 0.1667, 0.8333, 0.4165], ["C", 0.0, 0.0, 0.4165], ["C", 0.1667, 0.3333, 0.4165], ["C", 0.3333, 0.6667, 0.4165], ["C", 0.3333, 0.1667, 0.4165], ["C", 0.5, 0.5, 0.4165], ["C", 0.6667, 0.8333, 0.4165], ["C", 0.5, 1.0, 0.4165], ["C", 0.6667, 0.3333, 0.4165], ["C", 0.8333, 0.6667, 0.4165], ["C", 0.8333, 0.1667, 0.4165], ["Si", 1.0, 0.5, 0.3754], ["Si", 0.1667, 0.8333, 0.3754], ["Si", 0.0, 0.0, 0.3754], ["Si", 0.1667, 0.3333, 0.3754], ["Si", 0.3333, 0.6667, 0.3754], ["Si", 0.3333, 0.1667, 0.3754], ["Si", 0.5, 0.5, 0.3754], ["Si", 0.6667, 0.8333, 0.3754], ["Si", 0.5, 1.0, 0.3754], ["Si", 0.6667, 0.3333, 0.3754], ["Si", 0.8333, 0.6667, 0.3754], ["Si", 0.8333, 0.1667, 0.3754], ["C", 0.1667, 0.6667, 0.3618], ["C", 0.3333, 0.0, 0.3618], ["C", 0.1667, 0.1667, 0.3618], ["C", 0.3333, 0.5, 0.3618], ["C", 0.5, 0.8333, 0.3618], ["C", 0.5, 0.3333, 0.3618], ["C", 0.6667, 0.6667, 0.3618], ["C", 0.8333, 0.0, 0.3618], ["C", 0.6667, 0.1667, 0.3618], ["C", 0.8333, 0.5, 0.3618], ["C", 0.0, 0.8333, 0.3618], ["C", 0.0, 0.3333, 0.3618], ["H", 0.1667, 0.6667, 0.3386], ["H", 0.3333, 0.0, 0.3386], ["H", 0.1667, 0.1667, 0.3386], ["H", 0.3333, 0.5, 0.3386], ["H", 0.5, 0.8333, 0.3386], ["H", 0.5, 0.3333, 0.3386], ["H", 0.6667, 0.6667, 0.3386], ["H", 0.8333, 0.0, 0.3386], ["H", 0.6667, 0.1667, 0.3386], ["H", 0.8333, 0.5, 0.3386], ["H", 0.0, 0.8333, 0.3386], ["H", 0.0, 0.3333, 0.3386], ["Si", 0.0006, 0.4996, 0.9982], ["Si", 0.1683, 0.8338, 0.9978], ["Si", 0.0014, 0.0015, 0.0001], ["Si", 0.1688, 0.335, 0.0003], ["Si", 0.3316, 0.6674, 1.0], ["Si", 0.3324, 0.1648, 0.0002], ["Si", 0.5002, 0.5035, 0.9998], ["Si", 0.6685, 0.8354, 0.0002], ["Si", 0.504, 0.0025, 0.9993], ["Si", 0.6675, 0.3339, 0.998], ["Si", 0.8323, 0.6664, 0.9993], ["Si", 0.8358, 0.167, 0.0013], ["C", 0.1658, 0.6671, 0.0129], ["C", 0.3347, 0.0002, 0.0133], ["C", 0.1674, 0.1676, 0.0137], ["C", 0.3337, 0.5012, 0.0136], ["C", 0.5008, 0.8334, 0.013], ["C", 0.4998, 0.3345, 0.0121], ["C", 0.6669, 0.6678, 0.0136], ["C", 0.8346, 0.9997, 0.014], ["C", 0.6692, 0.169, 0.0136], ["C", 0.8338, 0.5009, 0.0126], ["C", 0.0004, 0.8336, 0.0122], ["C", 0.0026, 0.3345, 0.0135], ["Si", 0.1662, 0.6669, 0.0539], ["Si", 0.3335, 0.9998, 0.0541], ["Si", 0.1667, 0.1668, 0.0546], ["Si", 0.3333, 0.5002, 0.0546], ["Si", 0.4999, 0.8333, 0.0542], ["Si", 0.5002, 0.3335, 0.0539], ["Si", 0.6667, 0.6668, 0.0545], ["Si", 0.8334, 0.9997, 0.0548], ["Si", 0.667, 0.1674, 0.0543], ["Si", 0.8335, 0.5002, 0.0538], ["Si", 0.0002, 0.8331, 0.0539], ["Si", 0.0006, 0.3339, 0.0544], ["C", 0.1667, 0.5, 0.0681], ["C", 0.3333, 0.8333, 0.0681], ["C", 0.1667, 1.0, 0.0681], ["C", 0.3333, 0.3333, 0.0681], ["C", 0.5, 0.6667, 0.0681], ["C", 0.5, 0.1667, 0.0681], ["C", 0.6667, 0.5, 0.0681], ["C", 0.8333, 0.8333, 0.0681], ["C", 0.6667, 1.0, 0.0681], ["C", 0.8333, 0.3333, 0.0681], ["C", 0.0, 0.6667, 0.0681], ["C", 0.0, 0.1667, 0.0681], ["Si", 0.1667, 0.5, 0.1091], ["Si", 0.3333, 0.8333, 0.1091], ["Si", 0.1667, 1.0, 0.1091], ["Si", 0.3333, 0.3333, 0.1091], ["Si", 0.5, 0.6667, 0.1091], ["Si", 0.5, 0.1667, 0.1091], ["Si", 0.6667, 0.5, 0.1091], ["Si", 0.8333, 0.8333, 0.1091], ["Si", 0.6667, 1.0, 0.1091], ["Si", 0.8333, 0.3333, 0.1091], ["Si", 0.0, 0.6667, 0.1091], ["Si", 0.0, 0.1667, 0.1091], ["C", 0.1667, 0.6667, 0.1227], ["C", 0.3333, 0.0, 0.1227], ["C", 0.1667, 0.1667, 0.1227], ["C", 0.3333, 0.5, 0.1227], ["C", 0.5, 0.8333, 0.1227], ["C", 0.5, 0.3333, 0.1227], ["C", 0.6667, 0.6667, 0.1227], ["C", 0.8333, 0.0, 0.1227], ["C", 0.6667, 0.1667, 0.1227], ["C", 0.8333, 0.5, 0.1227], ["C", 0.0, 0.8333, 0.1227], ["C", 0.0, 0.3333, 0.1227], ["Si", 0.1667, 0.6667, 0.1636], ["Si", 0.3333, 0.0, 0.1636], ["Si", 0.1667, 0.1667, 0.1636], ["Si", 0.3333, 0.5, 0.1636], ["Si", 0.5, 0.8333, 0.1636], ["Si", 0.5, 0.3333, 0.1636], ["Si", 0.6667, 0.6667, 0.1636], ["Si", 0.8333, 0.0, 0.1636], ["Si", 0.6667, 0.1667, 0.1636], ["Si", 0.8333, 0.5, 0.1636], ["Si", 0.0, 0.8333, 0.1636], ["Si", 0.0, 0.3333, 0.1636], ["C", 1.0, 0.5, 0.1771], ["C", 0.1667, 0.8333, 0.1771], ["C", 0.0, 0.0, 0.1771], ["C", 0.1667, 0.3333, 0.1771], ["C", 0.3333, 0.6667, 0.1771], ["C", 0.3333, 0.1667, 0.1771], ["C", 0.5, 0.5, 0.1771], ["C", 0.6667, 0.8333, 0.1771], ["C", 0.5, 1.0, 0.1771], ["C", 0.6667, 0.3333, 0.1771], ["C", 0.8333, 0.6667, 0.1771], ["C", 0.8333, 0.1667, 0.1771], ["Si", 1.0, 0.5, 0.2181], ["Si", 0.1667, 0.8333, 0.2181], ["Si", 0.0, 0.0, 0.2181], ["Si", 0.1667, 0.3333, 0.2181], ["Si", 0.3333, 0.6667, 0.2181], ["Si", 0.3333, 0.1667, 0.2181], ["Si", 0.5, 0.5, 0.2181], ["Si", 0.6667, 0.8333, 0.2181], ["Si", 0.5, 1.0, 0.2181], ["Si", 0.6667, 0.3333, 0.2181], ["Si", 0.8333, 0.6667, 0.2181], ["Si", 0.8333, 0.1667, 0.2181], ["C", 0.1667, 0.6667, 0.2318], ["C", 0.3333, 0.0, 0.2318], ["C", 0.1667, 0.1667, 0.2318], ["C", 0.3333, 0.5, 0.2318], ["C", 0.5, 0.8333, 0.2318], ["C", 0.5, 0.3333, 0.2318], ["C", 0.6667, 0.6667, 0.2318], ["C", 0.8333, 0.0, 0.2318], ["C", 0.6667, 0.1667, 0.2318], ["C", 0.8333, 0.5, 0.2318], ["C", 0.0, 0.8333, 0.2318], ["C", 0.0, 0.3333, 0.2318], ["H", 0.1667, 0.6667, 0.255], ["H", 0.3333, 0.0, 0.255], ["H", 0.1667, 0.1667, 0.255], ["H", 0.3333, 0.5, 0.255], ["H", 0.5, 0.8333, 0.255], ["H", 0.5, 0.3333, 0.255], ["H", 0.6667, 0.6667, 0.255], ["H", 0.8333, 0.0, 0.255], ["H", 0.6667, 0.1667, 0.255], ["H", 0.8333, 0.5, 0.255], ["H", 0.0, 0.8333, 0.255], ["H", 0.0, 0.3333, 0.255], ["O", 0.4468, 0.7621, 0.7051], ["Ta", 0.3395, 0.2637, 0.8772], ["Ta", 0.3986, 0.8702, 0.8579], ["O", 0.6683, 0.3319, 0.9631], ["O", 0.6814, 0.2391, 0.7856], ["O", 0.6817, 0.8431, 0.6276], ["O", 0.3817, 0.6853, 0.8549], ["O", 0.7284, 0.3892, 0.8356], ["Ta", 0.8502, 0.6352, 0.761], ["O", 0.2397, 0.0893, 0.9086], ["O", 0.1614, 0.3349, 0.818], ["O", 0.9955, 0.4826, 0.9636], ["O", 0.6548, 0.3113, 0.6285], ["O", 0.2104, 0.0353, 0.7316], ["Ta", 0.7138, 0.4458, 0.873], ["Ta", 0.3073, 0.5218, 0.9346], ["O", 0.823, 0.1978, 0.8305], ["Ta", 0.298, 0.5644, 0.7113], ["O", 0.5267, 0.2804, 0.8829], ["O", 0.0853, 0.9371, 0.8111], ["O", 0.8251, 0.1708, 0.6291], ["Ta", 0.5137, 0.0565, 0.7832], ["O", 0.1523, 0.5341, 0.7372], ["O", 0.3486, 0.4523, 0.7322], ["Ta", 0.1918, 0.9965, 0.7715], ["O", 0.6357, 0.9184, 0.8641], ["O", 0.6838, 0.8422, 0.964], ["O", 0.2095, 0.8148, 0.8507], ["O", 0.1947, 0.1715, 0.6731], ["O", 0.3224, 0.6526, 0.9644], ["Dy", 0.9208, 0.3638, 0.7251], ["O", 0.3021, 0.157, 0.8414], ["Ta", 0.6954, 0.1936, 0.6542], ["O", 0.512, 0.0069, 0.8262], ["O", 0.6713, 0.6195, 0.7708], ["O", 0.7974, 0.323, 0.6814], ["O", 0.8516, 0.4302, 0.8928], ["Dy", 0.8276, 0.33, 0.936], ["O", 0.5927, 0.037, 0.6817], ["O", 0.1838, 0.5111, 0.9067], ["O", 0.8419, 0.1591, 0.9658], ["O", 0.7334, 0.0985, 0.9148], ["Ta", 0.3694, 0.3396, 0.6587], ["Dy", 0.5987, 0.6907, 0.8705], ["O", 0.6627, 0.5463, 0.9076], ["Ta", 0.1442, 0.481, 0.6548], ["O", 0.335, 0.4906, 0.6728], ["Ta", 0.1706, 0.1657, 0.9377], ["Ta", 0.1234, 0.1388, 0.8263], ["O", 0.6567, 0.8248, 0.7442], ["O", 0.1725, 0.1668, 0.7829], ["O", 0.4109, 0.926, 0.8954], ["O", 0.1418, 0.2289, 0.8663], ["Ta", 0.1713, 0.9945, 0.6592], ["O", 0.4874, 0.4695, 0.6278], ["Ta", 0.6668, 0.6599, 0.938], ["Dy", 0.9986, 0.7195, 0.8331], ["O", 0.0717, 0.375, 0.6883], ["Ta", 0.6551, 0.9543, 0.7172], ["O", 0.4864, 0.314, 0.6832], ["Dy", 0.427, 0.1441, 0.7196], ["Dy", 0.3929, 0.8414, 0.6629], ["O", 0.7351, 0.8754, 0.6845], ["Ta", 0.8134, 0.0145, 0.9347], ["O", 0.9665, 0.3527, 0.7756], ["O", 0.9912, 0.8638, 0.6756], ["O", 0.899, 0.5714, 0.7938], ["O", 0.4855, 0.6477, 0.9165], ["O", 0.8153, 0.6846, 0.6305], ["O", 0.9877, 0.9924, 0.6292], ["O", 0.1749, 0.8397, 0.963], ["O", 0.3976, 0.6201, 0.783], ["O", 0.9155, 0.0201, 0.8319], ["O", 0.7626, 0.8335, 0.9133], ["Ta", 0.7261, 0.9927, 0.8293], ["O", 0.1764, 0.8617, 0.629], ["O", 0.1853, 0.3379, 0.9637], ["O", 0.1993, 0.6463, 0.6777], ["O", 0.7927, 0.6449, 0.8587], ["O", 0.1759, 0.3464, 0.6283], ["O", 0.4175, 0.1588, 0.7681], ["O", 0.6409, 0.9495, 0.789], ["O", 0.0074, 0.0199, 0.9642], ["Ta", 0.8262, 0.8434, 0.6537], ["O", 0.5372, 0.0209, 0.7407], ["O", 0.0264, 0.505, 0.833], ["O", 0.8348, 0.5131, 0.7319], ["O", 0.5027, 0.5247, 0.9638], ["O", 0.3209, 0.1661, 0.6288], ["O", 0.0022, 0.8214, 0.7576], ["O", 0.3205, 0.6592, 0.6285], ["O", 0.0004, 0.1326, 0.9178], ["O", 0.3011, 0.9047, 0.7822], ["O", 0.513, 0.0121, 0.6282], ["Dy", 0.1855, 0.4643, 0.8583], ["O", 0.4202, 0.455, 0.8639], ["O", 0.8099, 0.6652, 0.9635], ["Ta", 0.591, 0.7391, 0.7823], ["Ta", 0.8671, 0.3662, 0.8094], ["O", 0.6609, 0.7708, 0.8212], ["O", 0.822, 0.1232, 0.7226], ["O", 0.3127, 0.9851, 0.6803], ["O", 0.3131, 0.1539, 0.9642], ["Dy", 0.2027, 0.4011, 0.773], ["Dy", 0.3495, 0.9808, 0.9356], ["O", 0.0077, 0.4883, 0.6288], ["O", 0.5111, 0.0047, 0.9646], ["O", 0.3071, 0.3455, 0.9174]]}, "structure_after_r2scan": {"lattice_angstrom": [[9.228, 5.328, 0.0], [-9.228, 5.328, 0.0], [0.0, 0.0, 46.168]], "sites_fractional": [["Si", 0.999, 0.5015, 0.5925], ["Si", 0.1682, 0.8354, 0.5939], ["Si", 0.9974, 0.9984, 0.5934], ["Si", 0.1654, 0.3346, 0.5933], ["Si", 0.3303, 0.6643, 0.594], ["Si", 0.3319, 0.1658, 0.5931], ["Si", 0.4956, 0.496, 0.5938], ["Si", 0.6668, 0.8336, 0.5934], ["Si", 0.5022, 0.004, 0.5935], ["Si", 0.6644, 0.3293, 0.5942], ["Si", 0.8281, 0.6648, 0.5945], ["Si", 0.8328, 0.1677, 0.5935], ["C", 0.166, 0.6684, 0.5799], ["C", 0.334, 0.0011, 0.58], ["C", 0.1644, 0.1659, 0.5806], ["C", 0.3321, 0.4995, 0.5797], ["C", 0.499, 0.8337, 0.5812], ["C", 0.4993, 0.3315, 0.5803], ["C", 0.6629, 0.6644, 0.5804], ["C", 0.8333, 0.001, 0.5801], ["C", 0.6674, 0.1669, 0.5793], ["C", 0.8301, 0.4995, 0.5811], ["C", 0.9981, 0.8314, 0.5808], ["C", 0.999, 0.3337, 0.5798], ["Si", 0.1667, 0.6672, 0.5391], ["Si", 0.3337, 0.0003, 0.5391], ["Si", 0.166, 0.1664, 0.5392], ["Si", 0.3332, 0.5, 0.5391], ["Si", 0.4997, 0.8332, 0.5395], ["Si", 0.4999, 0.3327, 0.5392], ["Si", 0.6657, 0.6659, 0.5393], ["Si", 0.8334, 0.0004, 0.5391], ["Si", 0.6668, 0.1667, 0.5389], ["Si", 0.8323, 0.4999, 0.5394], ["Si", 0.9995, 0.8325, 0.5394], ["Si", 0.9998, 0.3331, 0.539], ["C", 0.1667, 0.5, 0.5255], ["C", 0.3333, 0.8333, 0.5255], ["C", 0.1667, 1.0, 0.5255], ["C", 0.3333, 0.3333, 0.5255], ["C", 0.5, 0.6667, 0.5255], ["C", 0.5, 0.1667, 0.5255], ["C", 0.6667, 0.5, 0.5255], ["C", 0.8333, 0.8333, 0.5255], ["C", 0.6667, 1.0, 0.5255], ["C", 0.8333, 0.3333, 0.5255], ["C", 0.0, 0.6667, 0.5255], ["C", 0.0, 0.1667, 0.5255], ["Si", 0.1667, 0.5, 0.4845], ["Si", 0.3333, 0.8333, 0.4845], ["Si", 0.1667, 1.0, 0.4845], ["Si", 0.3333, 0.3333, 0.4845], ["Si", 0.5, 0.6667, 0.4845], ["Si", 0.5, 0.1667, 0.4845], ["Si", 0.6667, 0.5, 0.4845], ["Si", 0.8333, 0.8333, 0.4845], ["Si", 0.6667, 1.0, 0.4845], ["Si", 0.8333, 0.3333, 0.4845], ["Si", 0.0, 0.6667, 0.4845], ["Si", 0.0, 0.1667, 0.4845], ["C", 0.1667, 0.6667, 0.4708], ["C", 0.3333, 0.0, 0.4708], ["C", 0.1667, 0.1667, 0.4708], ["C", 0.3333, 0.5, 0.4708], ["C", 0.5, 0.8333, 0.4708], ["C", 0.5, 0.3333, 0.4708], ["C", 0.6667, 0.6667, 0.4708], ["C", 0.8333, 0.0, 0.4708], ["C", 0.6667, 0.1667, 0.4708], ["C", 0.8333, 0.5, 0.4708], ["C", 0.0, 0.8333, 0.4708], ["C", 0.0, 0.3333, 0.4708], ["Si", 0.1667, 0.6667, 0.43], ["Si", 0.3333, 0.0, 0.43], ["Si", 0.1667, 0.1667, 0.43], ["Si", 0.3333, 0.5, 0.43], ["Si", 0.5, 0.8333, 0.43], ["Si", 0.5, 0.3333, 0.43], ["Si", 0.6667, 0.6667, 0.43], ["Si", 0.8333, 0.0, 0.43], ["Si", 0.6667, 0.1667, 0.43], ["Si", 0.8333, 0.5, 0.43], ["Si", 0.0, 0.8333, 0.43], ["Si", 0.0, 0.3333, 0.43], ["C", 1.0, 0.5, 0.4165], ["C", 0.1667, 0.8333, 0.4165], ["C", 0.0, 0.0, 0.4165], ["C", 0.1667, 0.3333, 0.4165], ["C", 0.3333, 0.6667, 0.4165], ["C", 0.3333, 0.1667, 0.4165], ["C", 0.5, 0.5, 0.4165], ["C", 0.6667, 0.8333, 0.4165], ["C", 0.5, 1.0, 0.4165], ["C", 0.6667, 0.3333, 0.4165], ["C", 0.8333, 0.6667, 0.4165], ["C", 0.8333, 0.1667, 0.4165], ["Si", 1.0, 0.5, 0.3754], ["Si", 0.1667, 0.8333, 0.3754], ["Si", 0.0, 0.0, 0.3754], ["Si", 0.1667, 0.3333, 0.3754], ["Si", 0.3333, 0.6667, 0.3754], ["Si", 0.3333, 0.1667, 0.3754], ["Si", 0.5, 0.5, 0.3754], ["Si", 0.6667, 0.8333, 0.3754], ["Si", 0.5, 1.0, 0.3754], ["Si", 0.6667, 0.3333, 0.3754], ["Si", 0.8333, 0.6667, 0.3754], ["Si", 0.8333, 0.1667, 0.3754], ["C", 0.1667, 0.6667, 0.3618], ["C", 0.3333, 0.0, 0.3618], ["C", 0.1667, 0.1667, 0.3618], ["C", 0.3333, 0.5, 0.3618], ["C", 0.5, 0.8333, 0.3618], ["C", 0.5, 0.3333, 0.3618], ["C", 0.6667, 0.6667, 0.3618], ["C", 0.8333, 0.0, 0.3618], ["C", 0.6667, 0.1667, 0.3618], ["C", 0.8333, 0.5, 0.3618], ["C", 0.0, 0.8333, 0.3618], ["C", 0.0, 0.3333, 0.3618], ["H", 0.1667, 0.6667, 0.3386], ["H", 0.3333, 0.0, 0.3386], ["H", 0.1667, 0.1667, 0.3386], ["H", 0.3333, 0.5, 0.3386], ["H", 0.5, 0.8333, 0.3386], ["H", 0.5, 0.3333, 0.3386], ["H", 0.6667, 0.6667, 0.3386], ["H", 0.8333, 0.0, 0.3386], ["H", 0.6667, 0.1667, 0.3386], ["H", 0.8333, 0.5, 0.3386], ["H", 0.0, 0.8333, 0.3386], ["H", 0.0, 0.3333, 0.3386], ["Si", 1.0, 0.4981, 0.9985], ["Si", 0.1685, 0.8325, 0.9981], ["Si", 0.0016, 0.0011, 0.0004], ["Si", 0.1696, 0.3343, 0.0005], ["Si", 0.3314, 0.6658, 0.0], ["Si", 0.3322, 0.1633, 0.0005], ["Si", 0.501, 0.5029, 0.0], ["Si", 0.6691, 0.8349, 0.0004], ["Si", 0.5035, 0.0017, 0.9996], ["Si", 0.6675, 0.3329, 0.9985], ["Si", 0.8326, 0.6656, 0.9999], ["Si", 0.8356, 0.1659, 0.0015], ["C", 0.1658, 0.6658, 0.0129], ["C", 0.3346, 0.9992, 0.0136], ["C", 0.1677, 0.1671, 0.0139], ["C", 0.3343, 0.5006, 0.0137], ["C", 0.5007, 0.8324, 0.0129], ["C", 0.4997, 0.3337, 0.0122], ["C", 0.6674, 0.6674, 0.0138], ["C", 0.8348, 0.9992, 0.0142], ["C", 0.6692, 0.168, 0.0137], ["C", 0.8338, 0.5002, 0.0129], ["C", 0.0008, 0.8331, 0.0123], ["C", 0.0029, 0.3333, 0.0135], ["Si", 0.1662, 0.6666, 0.0539], ["Si", 0.3334, 0.9996, 0.0542], ["Si", 0.1666, 0.1667, 0.0547], ["Si", 0.3333, 0.5, 0.0546], ["Si", 0.4999, 0.833, 0.0542], ["Si", 0.5001, 0.3333, 0.0539], ["Si", 0.6666, 0.6667, 0.0546], ["Si", 0.8334, 0.9995, 0.0548], ["Si", 0.667, 0.1672, 0.0543], ["Si", 0.8335, 0.5, 0.0539], ["Si", 0.0002, 0.833, 0.0539], ["Si", 0.0007, 0.3336, 0.0544], ["C", 0.1667, 0.5, 0.0681], ["C", 0.3333, 0.8333, 0.0681], ["C", 0.1667, 1.0, 0.0681], ["C", 0.3333, 0.3333, 0.0681], ["C", 0.5, 0.6667, 0.0681], ["C", 0.5, 0.1667, 0.0681], ["C", 0.6667, 0.5, 0.0681], ["C", 0.8333, 0.8333, 0.0681], ["C", 0.6667, 1.0, 0.0681], ["C", 0.8333, 0.3333, 0.0681], ["C", 0.0, 0.6667, 0.0681], ["C", 0.0, 0.1667, 0.0681], ["Si", 0.1667, 0.5, 0.1091], ["Si", 0.3333, 0.8333, 0.1091], ["Si", 0.1667, 1.0, 0.1091], ["Si", 0.3333, 0.3333, 0.1091], ["Si", 0.5, 0.6667, 0.1091], ["Si", 0.5, 0.1667, 0.1091], ["Si", 0.6667, 0.5, 0.1091], ["Si", 0.8333, 0.8333, 0.1091], ["Si", 0.6667, 1.0, 0.1091], ["Si", 0.8333, 0.3333, 0.1091], ["Si", 0.0, 0.6667, 0.1091], ["Si", 0.0, 0.1667, 0.1091], ["C", 0.1667, 0.6667, 0.1227], ["C", 0.3333, 0.0, 0.1227], ["C", 0.1667, 0.1667, 0.1227], ["C", 0.3333, 0.5, 0.1227], ["C", 0.5, 0.8333, 0.1227], ["C", 0.5, 0.3333, 0.1227], ["C", 0.6667, 0.6667, 0.1227], ["C", 0.8333, 0.0, 0.1227], ["C", 0.6667, 0.1667, 0.1227], ["C", 0.8333, 0.5, 0.1227], ["C", 0.0, 0.8333, 0.1227], ["C", 0.0, 0.3333, 0.1227], ["Si", 0.1667, 0.6667, 0.1636], ["Si", 0.3333, 0.0, 0.1636], ["Si", 0.1667, 0.1667, 0.1636], ["Si", 0.3333, 0.5, 0.1636], ["Si", 0.5, 0.8333, 0.1636], ["Si", 0.5, 0.3333, 0.1636], ["Si", 0.6667, 0.6667, 0.1636], ["Si", 0.8333, 0.0, 0.1636], ["Si", 0.6667, 0.1667, 0.1636], ["Si", 0.8333, 0.5, 0.1636], ["Si", 0.0, 0.8333, 0.1636], ["Si", 0.0, 0.3333, 0.1636], ["C", 1.0, 0.5, 0.1771], ["C", 0.1667, 0.8333, 0.1771], ["C", 0.0, 0.0, 0.1771], ["C", 0.1667, 0.3333, 0.1771], ["C", 0.3333, 0.6667, 0.1771], ["C", 0.3333, 0.1667, 0.1771], ["C", 0.5, 0.5, 0.1771], ["C", 0.6667, 0.8333, 0.1771], ["C", 0.5, 1.0, 0.1771], ["C", 0.6667, 0.3333, 0.1771], ["C", 0.8333, 0.6667, 0.1771], ["C", 0.8333, 0.1667, 0.1771], ["Si", 1.0, 0.5, 0.2181], ["Si", 0.1667, 0.8333, 0.2181], ["Si", 0.0, 0.0, 0.2181], ["Si", 0.1667, 0.3333, 0.2181], ["Si", 0.3333, 0.6667, 0.2181], ["Si", 0.3333, 0.1667, 0.2181], ["Si", 0.5, 0.5, 0.2181], ["Si", 0.6667, 0.8333, 0.2181], ["Si", 0.5, 1.0, 0.2181], ["Si", 0.6667, 0.3333, 0.2181], ["Si", 0.8333, 0.6667, 0.2181], ["Si", 0.8333, 0.1667, 0.2181], ["C", 0.1667, 0.6667, 0.2318], ["C", 0.3333, 0.0, 0.2318], ["C", 0.1667, 0.1667, 0.2318], ["C", 0.3333, 0.5, 0.2318], ["C", 0.5, 0.8333, 0.2318], ["C", 0.5, 0.3333, 0.2318], ["C", 0.6667, 0.6667, 0.2318], ["C", 0.8333, 0.0, 0.2318], ["C", 0.6667, 0.1667, 0.2318], ["C", 0.8333, 0.5, 0.2318], ["C", 0.0, 0.8333, 0.2318], ["C", 0.0, 0.3333, 0.2318], ["H", 0.1667, 0.6667, 0.255], ["H", 0.3333, 0.0, 0.255], ["H", 0.1667, 0.1667, 0.255], ["H", 0.3333, 0.5, 0.255], ["H", 0.5, 0.8333, 0.255], ["H", 0.5, 0.3333, 0.255], ["H", 0.6667, 0.6667, 0.255], ["H", 0.8333, 0.0, 0.255], ["H", 0.6667, 0.1667, 0.255], ["H", 0.8333, 0.5, 0.255], ["H", 0.0, 0.8333, 0.255], ["H", 0.0, 0.3333, 0.255], ["O", 0.4431, 0.7615, 0.705], ["Ta", 0.3472, 0.2627, 0.8777], ["Ta", 0.4112, 0.8711, 0.8573], ["O", 0.6681, 0.3303, 0.9636], ["O", 0.6957, 0.2362, 0.7843], ["O", 0.6881, 0.8403, 0.6287], ["O", 0.3927, 0.6855, 0.8567], ["O", 0.7388, 0.3893, 0.8352], ["Ta", 0.8618, 0.6345, 0.7604], ["O", 0.2436, 0.09, 0.9089], ["O", 0.1742, 0.3339, 0.8176], ["O", 0.9925, 0.4793, 0.9639], ["O", 0.6625, 0.3092, 0.6297], ["O", 0.2287, 0.0384, 0.7301], ["Ta", 0.7209, 0.4471, 0.8726], ["Ta", 0.3125, 0.5211, 0.9345], ["O", 0.8338, 0.197, 0.8303], ["Ta", 0.3113, 0.5626, 0.7118], ["O", 0.5351, 0.2813, 0.8837], ["O", 0.1019, 0.9395, 0.8103], ["O", 0.8295, 0.1715, 0.6294], ["Ta", 0.529, 0.053, 0.7807], ["O", 0.1386, 0.4845, 0.7323], ["O", 0.3801, 0.4735, 0.7346], ["Ta", 0.2089, 0.9989, 0.7695], ["O", 0.6469, 0.9214, 0.8637], ["O", 0.687, 0.8415, 0.9642], ["O", 0.2218, 0.8117, 0.8492], ["O", 0.1833, 0.1589, 0.673], ["O", 0.3218, 0.6489, 0.9644], ["Dy", 0.8983, 0.3351, 0.726], ["O", 0.3123, 0.1562, 0.842], ["Ta", 0.6856, 0.174, 0.6546], ["O", 0.5262, 0.0038, 0.8244], ["O", 0.6869, 0.6205, 0.7729], ["O", 0.6871, 0.2525, 0.6904], ["O", 0.8555, 0.4308, 0.8931], ["Dy", 0.8254, 0.328, 0.9365], ["O", 0.6115, 0.9912, 0.6759], ["O", 0.189, 0.5087, 0.9065], ["O", 0.8413, 0.1576, 0.966], ["O", 0.7318, 0.0964, 0.9155], ["Ta", 0.3534, 0.331, 0.6576], ["Dy", 0.609, 0.6925, 0.8709], ["O", 0.6714, 0.5484, 0.9075], ["Ta", 0.1147, 0.4657, 0.6552], ["O", 0.2894, 0.4544, 0.6765], ["Ta", 0.173, 0.1658, 0.9381], ["Ta", 0.1354, 0.1373, 0.8256], ["O", 0.6444, 0.8039, 0.7434], ["O", 0.1887, 0.168, 0.7821], ["O", 0.4161, 0.9272, 0.8945], ["O", 0.1507, 0.2272, 0.8659], ["Ta", 0.1753, 0.9892, 0.6595], ["O", 0.4795, 0.472, 0.629], ["Ta", 0.6711, 0.6596, 0.9381], ["Dy", 0.0094, 0.7206, 0.8323], ["O", 0.9694, 0.3389, 0.6785], ["Ta", 0.6624, 0.9369, 0.7149], ["O", 0.4703, 0.3279, 0.6847], ["Dy", 0.4546, 0.1585, 0.7176], ["Dy", 0.383, 0.829, 0.6624], ["O", 0.7385, 0.8372, 0.6867], ["Ta", 0.8158, 0.0141, 0.9347], ["O", 0.9759, 0.3491, 0.7757], ["O", 0.9993, 0.8511, 0.6752], ["O", 0.9126, 0.5725, 0.7932], ["O", 0.4914, 0.6477, 0.9167], ["O", 0.8153, 0.6712, 0.6305], ["O", 0.9911, 0.985, 0.6298], ["O", 0.1761, 0.8376, 0.9633], ["O", 0.3994, 0.6124, 0.7854], ["O", 0.9262, 0.019, 0.8311], ["O", 0.7675, 0.8338, 0.9134], ["Ta", 0.7351, 0.9904, 0.8284], ["O", 0.1834, 0.8558, 0.6295], ["O", 0.1896, 0.3374, 0.9638], ["O", 0.1902, 0.6258, 0.6799], ["O", 0.8036, 0.6469, 0.8586], ["O", 0.168, 0.3421, 0.629], ["O", 0.4356, 0.1595, 0.7664], ["O", 0.6535, 0.9448, 0.7876], ["O", 0.0083, 0.0206, 0.9644], ["Ta", 0.83, 0.8282, 0.6534], ["O", 0.5538, 0.0199, 0.7383], ["O", 0.0359, 0.5023, 0.8333], ["O", 0.8393, 0.5038, 0.7325], ["O", 0.5045, 0.5255, 0.9639], ["O", 0.3212, 0.1636, 0.6292], ["O", 0.0178, 0.8196, 0.7571], ["O", 0.3177, 0.6555, 0.6291], ["O", 0.0032, 0.1353, 0.9181], ["O", 0.3164, 0.9055, 0.7808], ["O", 0.514, 0.0191, 0.6293], ["Dy", 0.1977, 0.4636, 0.858], ["O", 0.4294, 0.4553, 0.8646], ["O", 0.8113, 0.6637, 0.964], ["Ta", 0.5935, 0.7299, 0.7826], ["Ta", 0.8776, 0.3654, 0.8096], ["O", 0.6644, 0.7685, 0.8217], ["O", 0.8316, 0.1019, 0.7222], ["O", 0.3287, 0.9926, 0.6796], ["O", 0.3119, 0.1492, 0.9645], ["Dy", 0.2087, 0.3915, 0.7724], ["Dy", 0.3482, 0.976, 0.9355], ["O", 0.0038, 0.5005, 0.6278], ["O", 0.5085, 0.0042, 0.9649], ["O", 0.3131, 0.3448, 0.9176]]}, "definitions": "The barrier for holes is the channel's valence edge less the insulator's, and that for electrons is the insulator's conduction edge less the channel's. By our own rule, the glass's valence edge passes over one filled level for every 20 anions, which in oxides usually puts it 0.2 to 0.7 eV under the highest, and with nitrogen can put it further. Its conduction edge passes over up to as many empty levels that are spread over fewer than ten atoms.", "run_times": ["r²SCAN and HSE06 on the channel's crystal in our DFT code (8 atoms): 8 s on 16 vCPUs (Intel Xeon).", "melt, quench and vibrations of the glass with PET-MAD, 6 runs (96 atoms): 2,187 to 2,338 s each on 4 vCPUs (AMD EPYC).", "r²SCAN relaxation of the glass in our DFT code, 6 runs (96 atoms): 128 to 1,449 s each on 16 vCPUs (AMD EPYC, Intel Xeon).", "levels of the glass in our DFT code, once with HSE06 and twice with dielectric-dependent PBE0, 6 runs (96 atoms): 197 to 603 s each on 16 vCPUs (AMD EPYC, Intel Xeon).", "melt and quench of the insulator on the channel with PET-MAD, 10 runs (276 atoms): 785 to 4,200 s each on 16 vCPUs (AMD EPYC, Intel Xeon).", "r²SCAN relaxation of the stack in our DFT code, 10 runs (372 atoms): 225 to 740 s each on 16 vCPUs (Intel Xeon)."]}